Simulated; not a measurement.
{"formula": "BaSr3O4", "space_group": "Cmmm", "property": "point defect", "of": {"defect": "V on Sr's site", "site": ["Sr", "2b", 0.5, 0, 0]}, "method": {"name": "HSE06 supercell at one k-point, with the atoms held where r²SCAN left them after a search in PBEsol, and corrected for its size", "program": "VASP 6.6.1, with our DFT code for the band gap and the permittivities, and pydefect 0.10.1 for the correction", "known_error": "Twelve levels of V to Ni in five semiconductors, none an oxide or halide, lay 0.2 eV too near the valence band on average and up to 0.75."}, "notes": ["VASP then ran HSE06 on four of the defect's structures and on the perfect cell, with the atoms held. Those are the states that were stable in r²SCAN or might become so, with any other spin that lay lowest in PBEsol but that neither of the two could hold, and the hybrid hasn't tested any other charge. The valence-band top is the perfect cell's highest level, moved by r²SCAN's step from its k-point to the true top, and the gap of 4.2 eV is HSE06's by our DFT code.", "Where V has a partly filled d or f shell, its levels are less sure, since its structures and spins come from semilocal functionals, and a hybrid too can misplace such a shell.", "Only the nearest neighbours are listed, so longer bonds may be left out.", "The remaining notes are on the crystal's structure and ground state.", "The gap in r²SCAN is typically 20 to 30% too narrow, by our tests."], "caution": "Some of these results are doubtful; see the notes after them.", "structure": {"cell": {"a": 7.45, "b": 10.521, "c": 3.715}, "sites": [["Ba", "2a", 0, 0, 0], ["Sr", "2b", 0.5, 0, 0], ["Sr", "4f", 0.25, 0.25, 0.5], ["O", "4h", 0.261, 0, 0.5], ["O", "4i", 0, 0.255, 0]], "relaxed_in": "r²SCAN", "starting_structure": "a calculated one from the Alexandria database"}, "values": {"host_band_gap_eV": 4.17, "stable_charges": [3, 2, 1, 0], "transition_levels": [{"charges": "+3/+2", "above_valence_band_eV": 1.52, "below_conduction_band_eV": 2.65}, {"charges": "+2/+1", "above_valence_band_eV": 2.54, "below_conduction_band_eV": 1.62}, {"charges": "+1/0", "above_valence_band_eV": 3.19, "below_conduction_band_eV": 0.98}]}, "ground_state": {"method": "r²SCAN", "program": "our DFT code", "energy_above_hull_meV_per_atom": 26, "magnetic_order": "none"}, "notes_on_the_results": {"notes": ["Charges from +3 to −1 were calculated, in a supercell of 48 atoms whose images lie 9.8 Å apart. There, at one mean-value k-point, away from Γ, VASP relaxed 28 defect structures with PBEsol, and then, with r²SCAN, the best at each charge that the defect held. A relaxation stops, often at its first step in the second functional, once it is predicted to gain under 4 meV more in the first or 8 meV in the second, and that gain is counted. One that runs out of steps may have up to 50 meV left. The size correction (after Kumagai and Oba) uses a static permittivity of 23 to 25 by axis. Of two sites it is on the one that is lowest at a charge of +3, by 0.46 eV in PBEsol. Its other charges were started only there, and on another site its levels may differ.", "As the Fermi level rises through the gap, the defect's charge goes from +3 to +2, then +1, then 0. (+3/+2) lies 1.52 eV above the valence-band top and 2.65 eV below the conduction-band bottom. (+2/+1) lies 2.54 eV above the valence-band top and 1.62 eV below the conduction-band bottom. (+1/0) lies 3.19 eV above the valence-band top and 0.98 eV below the conduction-band bottom. No negative state was found to be stable in the gap.", "Counting from the valence-band top, the study from r²SCAN's energies, in the same gap, has (+3/+2) at 1.91 eV; (+2/+1) at 2.84 eV; (+1/0) at 3.26 eV.", "At a charge of +3, it has 4 O at 1.75 Å, where Sr had 6 O at 2.57 Å (of which 2 O are now 3.35 to 3.40 Å away), and lies 0.6 Å off the site, and 2 O atoms have moved 0.9 to 1.0 Å towards the defect's site. At a charge of +2, with one unpaired electron and 91% of the atoms' spin on one V, it has 4 O at 1.83 to 1.86 Å, where Sr had 6 O at 2.57 Å (of which 2 O are now 3.28 to 3.31 Å away), and lies 0.6 Å off the site, and 2 O atoms have moved 0.8 Å towards the defect's site. At a charge of +1, with two unpaired electrons and 98% of the atoms' spin on one V, it has 4 O at 1.94 to 2.03 Å, where Sr had 6 O at 2.57 Å (of which 2 O are now 3.12 Å away), and lies 0.4 Å off the site. At a charge of 0, with three unpaired electrons and 98% of the atoms' spin on one V, it has 6 O at 2.25 to 2.63 Å, where Sr had 6 O at 2.57 Å.", "HSE06 often makes so wide a gap too narrow, by a few tenths of an eV or, in the widest, by over 2 eV, so levels may lie further from one edge or both than is given, and one just inside the true gap may be missed.", "The remaining notes are on the crystal's structure and ground state.", "Learned potentials relaxed some other structures of this formula and put them higher, and DFT didn't calculate them, so one may still be lower."]}, "run_times": {"this_property": ["Our DFT code, r²SCAN single point (8 atoms, 54 k-points): 6 s on 4 vCPUs (AMD EPYC).", "Our DFT code, HSE06 single point with band energies (8 atoms, 45 k-points, bands at 3 k-points): 23 s on 16 vCPUs (AMD EPYC).", "Our DFT code, r²SCAN single point with band energies (8 atoms, 128 k-points, bands at 4 k-points): 5 s on 4 vCPUs (AMD EPYC).", "Our DFT code, r²SCAN DFPT Γ-point phonons, permittivity and Born charges with their ground state (8 atoms, 54 k-points, further k-points of its own for the field's response): 15 s on 16 vCPUs (AMD EPYC).", "pydefect, finite-size charge corrections, 31 runs: 2 to 3 s each on 4 vCPUs (AMD EPYC), summing to 66 s.", "Its runs, timed or not, include those on the perfect crystal, and the semilocal search for the defect's structures."]}}